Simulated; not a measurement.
{"formula": "ScInS3", "space_group": "Cmc2_1", "property": "surface energy and band edges", "of": {"face": "(0 1 0)", "termination": "S, with InS at 0.93 Å beneath it as cut"}, "method": {"name": "r²SCAN+rVV10 on a slab, with HSE06 for the band edges that are marked so", "program": "dft", "known_error": "In our tests on ten faces, ionisation energies were on average 0.4 eV off in HSE06 and 0.8 in r²SCAN, and up to 1.1 and 1.7 too low (MgO), and seven faces' affinities 0.3 and 0.4 eV off on average, and up to 0.9 and 1.2; the surface energy is untested."}, "notes": ["Layers, chains or molecules can stay where the learned potential left them, with forces under the limit, so the outer atoms' moves are unsure.", "The cut breaks no bond between nearest neighbours.", "The slab is bare and stoichiometric. A learned potential (PET-OMat) chose its cut and starting positions, from which r²SCAN+rVV10 relaxed it, with its middle held. A reconstruction may have been missed.", "The remaining notes are on the crystal's structure and ground state.", "The gap in r²SCAN+rVV10 is typically 20 to 30% too narrow, by our tests."], "structure": {"cell": {"a": 3.87, "b": 19.009, "c": 6.332}, "sites": [["Sc", "4a", 0, 0.1698, 0], ["In", "4a", 0, 0.3897, 0.0615], ["S", "4a", 0, 0.0602, 0.7466], ["S", "4a", 0, 0.2738, 0.2669], ["S", "4a", 0, 0.3924, 0.682]], "relaxed_in": "r²SCAN+rVV10", "starting_structure": "a calculated one from the Alexandria database", "slab": {"atoms": 30, "thickness_A": 28.5, "surface_cell": {"a": 3.87, "b": 6.33, "gamma": 90.0}}}, "values": {"surface_energy_J_per_m2": 0.15, "cleavage_energy_meV_per_A2": 18.7, "ionisation_energy_eV": 6.5, "electron_affinity_eV": 4.53, "ionisation_energy_hse06_eV": 6.86, "electron_affinity_hse06_eV": 4.19, "gap_at_face_eV": 1.98, "tensile_surface_stress_averaged_over_directions_N_per_m": 0.1, "outer_atoms_move_out_from_slab_middle_A": {"S": -0.02}}, "ground_state": {"method": "r²SCAN+rVV10", "program": "dft", "energy_above_hull_meV_per_atom": 52, "magnetic_order": "none"}, "run_times": {"this_property": ["The learned potential PET-OMat, first guess at the structure, which DFT may not use (10 atoms): 8 s on 4 vCPUs (Intel Xeon).", "The learned potential PET-OMat, screening and relaxations of candidate slabs (at most 128 atoms, 14 faces): 4.9 min on 16 vCPUs (AMD EPYC).", "r²SCAN+rVV10 relaxation in a fixed cell, 2 runs (15 k-points, cell with vacuum): 9 s (20 atoms, 6 steps) and 18 s (30 atoms, 2 steps) on 16 vCPUs (AMD EPYC).", "r²SCAN+rVV10 single point, 2 runs (24 k-points, cell with vacuum): 14 s (20 atoms) and 26 s (30 atoms) on 16 vCPUs.", "r²SCAN+rVV10 single point, 2 runs: 10 s (10 atoms, 72 k-points) and 24 s (20 atoms, 8 k-points, cell with vacuum) on 4 vCPUs.", "r²SCAN+rVV10 single point with band energies (30 atoms, 24 k-points, bands at 26 k-points, cell with vacuum): 65 s on 16 vCPUs (AMD EPYC).", "r²SCAN+rVV10 single point with band energies (10 atoms, 36 k-points, bands at 1 k-point): 9 s on 4 vCPUs (AMD EPYC).", "HSE06 single point with band energies (10 atoms, 36 k-points, bands at 1 k-point): 18 s on 16 vCPUs (AMD EPYC).", "HSE06 single point (20 atoms, 8 k-points, cell with vacuum): 3.2 min on 16 vCPUs (AMD EPYC).", "Together these used 2.9 vCPU-hours."]}}